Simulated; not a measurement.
{"formula": "NbFe2Ru", "space_group": "F-43m", "property": "plasma frequency and Fermi velocity", "method": {"name": "r²SCAN", "program": "The DFT code and BoltzTraP2 26.3.1", "known_error": "In our tests on 28 metals, its plasma frequencies missed the measured ones by 13% in the median and were mostly too high, most of all in the magnets Fe and FeSn, at 1.7 and 2.6 times the measured."}, "notes": ["BoltzTraP2 interpolated the bands from 328 irreducible k-points. The sums over the Fermi surface are at 300 K, without spin–orbit coupling. The plasma frequency is Drude's, unscreened. All electrons are taken to have one mean free path λ, which isn't calculated. Correlations that make electrons heavier are left out.", "These are the figures of the magnetic order that is given, and can change much with that order.", "The remaining notes are on the crystal's structure and ground state.", "r²SCAN puts the magnetic metals Cr, Fe and Co too low in energy beside many of their compounds, so one that has been made can seem unstable, most of all where that element is among its competing phases.", "r²SCAN can give a metal moments that are too large, or that the real one lacks, and can choose the wrong order."], "values": {"plasma_frequency_eV": 2.83, "rms_fermi_velocity_1e5_m_per_s": 3.53, "resistivity_times_mean_free_path_1e-16_ohm_m2": 24.6, "spin_polarisation_of_current_percent": 49}, "structure": {"cell": {"a": 6.048}, "sites": [["Nb", "4a", 0, 0, 0], ["Fe", "4b", 0.5, 0.5, 0.5], ["Fe", "4c", 0.25, 0.25, 0.25], ["Ru", "4d", 0.75, 0.75, 0.75]], "relaxed_in": "r²SCAN", "starting_structure": "a calculated one from the Open Quantum Materials Database"}, "ground_state": {"method": "r²SCAN", "program": "dft", "energy_above_hull_meV_per_atom": 69, "magnetic_order": "ferromagnetic"}, "notes_on_the_results": {"notes": ["The mean plasma frequency is 2.45 eV for the majority spin and 1.43 eV for the minority spin, which add in squares. In these sums the two spins have 0.22 and 0.12 states per eV and atom, with root-mean-square velocities of 3.82 and 2.94 × 10⁵ m/s. With one relaxation time, the current's spin polarisation is 49%, in favour of the majority spin."]}, "run_times": {"this_property": ["r²SCAN single point with band energies, 5 runs (4 atoms, 16×16×16 k-mesh, spin-polarised): from 23 s (bands at 56 k-points) to 39 s (bands at 320 k-points) on 4 vCPUs (AMD EPYC), summing to 2.6 min.", "BoltzTraP2, band interpolation and Boltzmann transport, 3 runs (4 atoms, 8 bands): from 11 s (56 irreducible k-points) to 13 s (120 irreducible k-points) on 4 vCPUs (AMD EPYC), summing to 36 s.", "Together these used 13 vCPU-minutes."]}}